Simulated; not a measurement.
{"formula": "SbF3", "space_group": "P4/nmm", "property": "phonon spectrum", "method": {"name": "harmonic phonons by finite displacements in r²SCAN+rVV10", "program": "Our DFT code for the forces and phonopy 4.13 for the interpolation, with our own scripts for the force constants and sums", "known_error": "In our tests of r²SCAN, 11 of 136 crystals with a measured structure had an imaginary mode, and in 7 crystals whose lowest mode was at 20i to 73i cm⁻¹, VASP's lay within 9 cm⁻¹ of it."}, "notes": ["The force constants are from frozen waves at 12 distinct wavevectors, on a superlattice that is at least 16 Å across.", "The LO–TO splitting is from Born charges and ε∞ found by perturbation theory in our DFT code with r²SCAN.", "The optical frequencies at Γ are without the shift of the longitudinal modes.", "The zone's boundary is listed only where a wave doubles the cell.", "The dispersion's lines are in the reciprocal axes of the conventional cell, and run from Γ up to the wave that doubles the primitive cell. A point with * is interpolated, which is least sure for the lowest branches, and can make a real mode imaginary. At ζ = 0 the longitudinal modes have their shift for that direction.", "A negative frequency is an imaginary one.", "The values leave out spin–orbit coupling.", "The remaining notes are on the crystal's structure and ground state.", "The gap of a halide in r²SCAN+rVV10 is typically 25 to 35% too narrow, by our tests.", "With spin–orbit coupling a gap in r²SCAN+rVV10 is usually too narrow, so it needn't be nearer the real one than the gap without."], "caution": "Some of these results are doubtful; see the notes after them.", "values": {"has_imaginary_modes": true, "most_imaginary_frequency_cm-1": -116, "most_imaginary_at": "Z", "highest_frequency_cm-1": 637, "optical_frequencies_at_gamma_cm-1": [-109, -109, -51, -51, -42, 121, 129, 129, 167, 169, 169, 183, 210, 246, 246, 289, 289, 395, 502, 576, 584], "highest_longitudinal_frequency_at_gamma_cm-1": 635, "frequencies_at_zone_boundary_cm-1": {"Z": [-116, -116, -46, -46, -43, -8, -8, 54, 128, 128, 146, 168, 170, 170, 181, 231, 241, 241, 294, 294, 395, 470, 615, 637], "A": [-96, -96, -45, -45, 62, 62, 85, 85, 94, 94, 117, 117, 172, 172, 205, 205, 258, 258, 296, 296, 450, 450, 622, 622], "M": [-87, -87, -47, -47, 59, 59, 73, 73, 86, 86, 117, 117, 171, 171, 194, 194, 269, 269, 290, 290, 486, 486, 580, 580], "X": [-24, -24, 44, 44, 87, 87, 109, 109, 136, 136, 145, 145, 189, 189, 237, 237, 263, 263, 320, 320, 486, 486, 580, 580], "R": [35, 35, 44, 44, 89, 89, 114, 114, 139, 139, 145, 145, 196, 196, 234, 234, 262, 262, 322, 322, 416, 416, 624, 624]}, "dispersion_cm-1": {"(ζ, 0, 0)": {"ζ = 0": [-109, -61, -51, -42, 0, 0, 0, 81, 121, 129, 167, 169, 169, 183, 210, 246, 246, 275, 289, 395, 477, 502, 576, 584], "ζ = 1/8*": [-89, -57, -43, -38, -6, 32, 36, 87, 127, 131, 153, 162, 176, 179, 211, 245, 247, 274, 289, 391, 473, 502, 576, 584], "ζ = 1/4*": [-46, -29, -23, -11, 24, 61, 85, 102, 134, 144, 148, 150, 169, 175, 210, 245, 251, 272, 290, 377, 470, 502, 577, 583], "ζ = 3/8*": [-34, -17, 27, 44, 59, 86, 112, 118, 121, 130, 154, 164, 168, 201, 203, 245, 257, 268, 296, 353, 474, 497, 578, 582], "ζ = 1/2": [-24, -24, 44, 44, 87, 87, 109, 109, 136, 136, 145, 145, 189, 189, 237, 237, 263, 263, 320, 320, 486, 486, 580, 580]}, "(ζ, ζ, 0)": {"ζ = 0": [-109, -61, -51, -42, 0, 0, 0, 81, 121, 129, 167, 169, 169, 183, 210, 246, 246, 275, 289, 395, 477, 502, 576, 584], "ζ = 1/8*": [-105, -51, -34, -33, -9, 16, 56, 91, 128, 135, 140, 167, 172, 177, 209, 245, 250, 272, 289, 385, 478, 501, 576, 584], "ζ = 1/4": [-97, -49, -20, 32, 34, 54, 75, 101, 117, 124, 148, 155, 172, 177, 199, 247, 259, 265, 290, 343, 482, 493, 578, 582], "ζ = 3/8*": [-89, -48, -43, 51, 63, 67, 70, 83, 100, 120, 133, 149, 171, 172, 196, 200, 264, 266, 290, 294, 485, 487, 579, 580], "ζ = 1/2": [-87, -87, -47, -47, 59, 59, 73, 73, 86, 86, 117, 117, 171, 171, 194, 194, 269, 269, 290, 290, 486, 486, 580, 580]}, "(0, 0, ζ)": {"ζ = 0": [-109, -109, -51, -51, -42, 0, 0, 0, 121, 129, 129, 167, 169, 169, 183, 221, 246, 246, 289, 289, 395, 503, 576, 635], "ζ = 1/8*": [-110, -110, -51, -51, -42, -5, -5, 21, 125, 129, 129, 167, 169, 169, 182, 223, 245, 245, 290, 290, 395, 495, 584, 636], "ζ = 1/4": [-112, -112, -49, -49, -43, -7, -7, 39, 129, 129, 134, 167, 169, 169, 182, 226, 243, 243, 292, 292, 395, 482, 600, 636], "ζ = 3/8*": [-115, -115, -47, -47, -43, -8, -8, 50, 128, 128, 143, 168, 170, 170, 181, 230, 242, 242, 293, 293, 395, 473, 611, 637], "ζ = 1/2": [-116, -116, -46, -46, -43, -8, -8, 54, 128, 128, 146, 168, 170, 170, 181, 231, 241, 241, 294, 294, 395, 470, 615, 637]}}, "density_of_states": {"bin_width_cm-1": 40, "percent_of_modes": [5, 11, 9, 14, 10, 6, 10, 6, 2, 2, 1, 4, 2, 0, 3, 5], "percent_imaginary": 9.9}, "mean_frequency_cm-1": null, "zero_point_energy_meV_per_atom": null, "vibrational_entropy_J_per_K_mol_atoms": null, "isochoric_heat_capacity_J_per_K_mol_atoms": null}, "structure": {"origin_choice": 2, "cell": {"a": 5.998, "c": 4.981}, "sites": [["Sb", "2c", 0.25, 0.25, 0.0684], ["F", "2c", 0.25, 0.25, 0.6859], ["F", "4d", 0, 0, 0]], "relaxed_in": "r²SCAN+rVV10", "starting_structure": "a calculated one from the Open Quantum Materials Database"}, "ground_state": {"method": "r²SCAN+rVV10", "program": "our DFT code", "energy_above_hull_meV_per_atom": 94, "magnetic_order": "none"}, "notes_on_the_results": {"notes": ["There are imaginary modes at 10 of the 12 wavevectors that were calculated. The lowest calculated mode is 116i cm⁻¹ at Z. It has 98% of its kinetic energy on F, and moves the atoms mostly perpendicular to c. F moves furthest. So the crystal would distort at 0 K, unless zero-point motion prevents it. Heat can make such a structure stable, which harmonic phonons can't show.", "The sums over the modes don't count as values, since they need every mode to be real. With every imaginary mode, which is 9.9% of all, taken as a real one of the same size, the sums over the zone give a mean frequency of 211 cm⁻¹, a zero-point energy of 39.2 meV per atom, and at 298 K an entropy of 35.3 and a heat capacity of 22.2 J/(K·mol of atoms). The lowest gap in the spectrum runs from 275 to 289 cm⁻¹.", "The remaining notes are on the crystal's structure and ground state.", "The crystal lies 94 meV per atom above another structure of this formula, a measured one (COD 1527327) in space group Ama2."]}, "run_times": {"this_property": ["Our DFT code, r²SCAN+rVV10 single point, 26 runs: from 8 s (8 atoms, 64 k-points) to 30 s (16 atoms, 32 k-points) on 4 vCPUs (AMD EPYC), summing to 8.8 min.", "Our DFT code, r²SCAN+rVV10 single point, 25 runs (32 atoms, 16 k-points): 10 to 16 s each on 16 vCPUs (AMD EPYC), summing to 5.3 min.", "Our DFT code, r²SCAN DFPT permittivity and Born charges with their ground state (8 atoms, 48 k-points, further k-points of its own for the field's response): 31 s on 4 vCPUs (AMD EPYC).", "phonopy, phonon spectrum and thermal properties from given force constants (8 atoms): 2 s on 4 vCPUs (AMD EPYC).", "phonopy, phonon density of states from given force constants (8 atoms): 2 s on 4 vCPUs (AMD EPYC).", "phonopy, phonon dispersion from given force constants (8 atoms): 2 s on 4 vCPUs (AMD EPYC).", "Together these used 2.1 vCPU-hours."]}}